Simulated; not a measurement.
{"formula": "HoMnGe", "space_group": "Pnma", "property": "electric field gradients and quadrupole couplings", "method": {"name": "r²SCAN", "program": "our DFT code", "known_error": "In our tests on 74 crystals, none a known magnet or with a U, 83 quadrupole couplings lay typically 10% from the measured ones, but small ones can be far off, and in four salts with nearly degenerate d orbitals Fe's Mössbauer splittings were mostly 1.6 to 3 times too large."}, "notes": ["The gradients are for atoms at rest. Vzz is the tensor's principal value of largest size. A coupling is the size of eQVzz/h, for the isotope's tabulated quadrupole moment Q (Stone, IAEA, INDC(NDS)-0833, 2021).", "The gradients are those of the magnetic state, whose order, uneven filling of the orbitals or slight distortion can give a site a gradient or an asymmetry that the structure's symmetry forbids. Where it makes a site's atoms differ, the largest is given. An NQR line leaves out the hyperfine field of that order, which would split it.", "In our tests on five metals of lanthanides with 4f in the core, each relaxed in both codes, our DFT code's and VASP's gradients at atoms other than the lanthanide and Pt differed by up to a quarter, and small ones and their asymmetries by more.", "Any hyperfine field from the 4f moments of Ho is left out.", "The remaining notes are on the crystal's structure and ground state.", "Ho is calculated as trivalent, with its 4f electrons held in the core, so their moment and levels are left out. Its PAW file is pslibrary's, regenerated with an added f projector that was set by agreement with VASP.", "A non-collinear magnetic order, of which none was calculated, may be lower.", "r²SCAN can give a metal moments that are too large, or that the real one lacks, and can choose the wrong order.", "r²SCAN's large moments on Mn made several metals' volumes over 5% too large in our tests."], "caution": "Some of these results are doubtful; see the notes after them.", "values": {"sites": {"Ho": {"Vzz_1e21_V_per_m2": null}, "Mn": {"Vzz_1e21_V_per_m2": 1.7, "asymmetry": 0.58, "Vzz_axis": "at 89° to its shortest bond (to Ge)", "isotope": "55Mn", "quadrupole_coupling_size_MHz": 13.6, "highest_NQR_line_MHz": 3.86}, "Ge": {"Vzz_1e21_V_per_m2": 5.09, "asymmetry": 0.24, "isotope": "73Ge", "quadrupole_coupling_size_MHz": 24.1, "highest_NQR_line_MHz": 4.0}}}, "structure": {"cell": {"a": 6.995, "b": 4.121, "c": 8.119}, "sites": [["Ho", "4c", 0.0236, 0.25, 0.1816], ["Mn", "4c", 0.1423, 0.25, 0.5618], ["Ge", "4c", 0.2723, 0.25, 0.8809]], "relaxed_in": "r²SCAN", "starting_structure": "a measured one from the Crystallography Open Database"}, "ground_state": {"method": "r²SCAN", "program": "our DFT code", "energy_above_hull_meV_per_atom": 0, "magnetic_order_without_4f_moments": "antiferromagnetic"}, "notes_on_the_results": {"notes": ["In 10²¹ V/m², Vzz comes out as −3.38 (asymmetry 0.17) at Ho. That isn't given as a value, since the 4f electrons are frozen as a round shell, which leaves out their own gradient.", "By Löwdin's projections, Mn's d orbitals hold 5.54 electrons, and dxy + dx²−y² − (dxz + dyz)/2 − dz² is +0.08, with z along the axis of Vzz. These counts move charge from anions to cations, so they compare only between sites with like neighbours, and to about 0.03 electron. A positive imbalance makes Vzz more positive, but uneven p orbitals, which aren't counted, often outweigh it.", "At Ge, a coarser mesh of k-points may change the gradient by up to a quarter, or by 0.04 × 10²¹ V/m² where it is small."]}, "run_times": {"this_property": ["Our DFT code, r²SCAN single point with electric field gradients, 2 runs (12 atoms, spin-polarised): 74 s (400 k-points) and 2.0 min (840 k-points) on 16 vCPUs (AMD EPYC).", "Our DFT code, r²SCAN single point (12 atoms, 360 k-points, spin-polarised): 91 s on 16 vCPUs (AMD EPYC).", "Together these used 75 vCPU-minutes."]}}